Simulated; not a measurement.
{"formula": "VPd3", "space_group": "Pm-3m", "property": "magnetocrystalline anisotropy and orbital moments", "method": {"name": "r²SCAN with spin–orbit coupling, by second variation with a local stand-in for r²SCAN's exchange–correlation kernel in the spins' response", "program": "dft", "known_error": "We haven't tested its orbital moments against measurements."}, "notes": ["In the calculated order, spins are opposed in all of the V–V pairs at 3.88 Å and in none at 5.49 Å. The real crystal's pattern can be another.", "Orbital moments are means over a site's atoms, within atomic spheres, in second variation, and positive where parallel to the atom's spin.", "The finest k-mesh has 343 points, with 74 empty bands and a smearing of 0.1 eV.", "The remaining notes are on the crystal's structure and ground state.", "r²SCAN can give a metal moments that are too large, or that the real one lacks, and can choose the wrong order."], "values": {"anisotropy_constant_MJ_per_m3": null, "orbital_moments_μB": {"spins along a": {"V": -0.007}}}, "structure": {"cell": {"a": 3.879}, "sites": [["V", "1a", 0, 0, 0], ["Pd", "3c", 0, 0.5, 0.5]], "relaxed_in": "r²SCAN", "starting_structure": "a calculated one from the Materials Project"}, "ground_state": {"method": "r²SCAN", "program": "dft", "energy_above_hull_meV_per_atom": 0, "magnetic_order": "antiferromagnetic"}, "notes_on_the_results": {"notes": ["Spin–orbit coupling is added to the collinear state by second variation. In r²SCAN the spin moments within atomic spheres are V ±1.95 μB.", "The crystal and its order are cubic, so to second order in the coupling no direction is favoured. The fourth-order constant that is left isn't calculated. In a metal it is usually some hundredths of a MJ/m³, but can be much more where an atom has a large orbital moment."]}, "run_times": {"this_property": ["r²SCAN single point with force-theorem magnetic anisotropy (8 atoms, 7×7×7 k-mesh, spin-polarised): 17 s on 4 vCPUs (AMD EPYC)."]}}